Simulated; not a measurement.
{"about": "The threshold displacement energy is the least kinetic energy that one atom of a crystal has to be given for a defect to be left behind. It decides which ions and electrons damage the crystal in plasma etching, ion implantation and electron microscopy, and it depends strongly on the direction of the kick.", "case": "As, bonded to 2 Ga and 2 In, in InGaAs2 (CuAu-ordered zinc blende structure), kicked in one direction (about 3° off [−1 −1 −1], 2° from pointing at a bonded neighbour)", "series": ["Displacing As, bonded to 2 Ga and 2 In, in InGaAs2 (CuAu-ordered zinc blende structure), as the kick's direction (indexed in pseudo-cubic axes) changes", "Displacing an atom Z, bonded to 2 A and 2 X, in crystals AXZ2 of the CuAu-ordered zinc blende structure, with the kick's direction fixed (about 3° off [−1 −1 −1], 2° from pointing at a bonded neighbour), as the crystal changes"], "method": "Born–Oppenheimer molecular dynamics in r²SCAN, in VASP (plane waves to 300 eV, the PAW files In_d_GW, Ga, As, one mean-value k-point, no spin, and Gaussian smearing of 0.1 eV), in a cell of 144 atoms at the lattice constants of r²SCAN. One atom of the relaxed crystal is given the kick, and our own velocity Verlet integrator moves the atoms on VASP's forces. Friction on the half of the atoms that lie farthest from the kick stands in for the rest of the crystal. A trajectory ends once every atom is back on a site of its own element, though not necessarily its first one, or once the damage has stopped changing. What is left is then relaxed, and counts as damage if an atom is still out of place and the cell lies over 0.5 eV above the perfect one. The kick is raised in strides of 20%, or more while no atom gets far, and the first stride that leaves damage is halved. Where an atom first went over 1.8 bonds and came back, at under two thirds of the threshold, the kicks 9.5% on either side are tried too. This ordered crystal stands in for the alloy in chips, which is random.", "limits": "The nuclei are classical and start at rest, with no thermal or zero-point motion, which would blur the threshold. The electrons stay in their lowest state without spin, so excited states and doping play no part. The cell as a whole is neutral, though a vacancy and an interstitial in it can take opposite charges. Damage counts as lasting if it's still there at the end, however small the barrier to its healing, so much of it may not survive at room temperature. A stronger kick doesn't always leave more damage, and a narrow window of damage can be missed between the kicks that were tried, or below them.", "tests_of_the_method": "The cell's size, the friction and the rules for ending a trajectory were tested without DFT, on 180 thresholds in eight classical models of Si, diamond, SiC, GaN, CdTe, quartz and MgO, against longer runs in cells of about 4,000 atoms with no friction, and with the damage relaxed in both. Of the thresholds for any damage, 60% were the same and 86% within 20%, but 8% differed by over a factor of 1.5, and those for a vacancy and an interstitial did about as well. In the same models a search in steps of 9.5% found a lower window of damage in a tenth of the cases, a median 30% lower. The PAW files' errors at short range are from two free atoms' energy in r²SCAN, in VASP at 400 eV, less that with all electrons, in PySCF. Of 24 relaxed vacancy–interstitial pairs that were drawn at random (in Al2O3, AlN, GaAs, Ge, MgO, Si3N4, SiC, SiGe, SiO2), and run for 0.5 ps at about 250 K, 24 lasted. ", "lab_check": "In tetrahedral semiconductors this method passed its check against measurements. It sets r²SCAN's least threshold for a vacancy and an interstitial, over 10 to 16 directions, against one study's least threshold for each atom, as measured by irradiation with electrons: Si in Si, 10.4 against 12.9 eV (−19%, Loferski and Rappaport, Phys. Rev. 111, 432 (1958)); Ge in Ge, 9.52 against 14.5 eV (−34%, Loferski and Rappaport, Phys. Rev. 111, 432 (1958)); C in diamond, 31.1 against 35 eV (−11%, Phys. Rev. B 14, 3690 (1976)); C in SiC (3C), 18 against 21 eV (−14%, Limoge, C. R. Physique 9, 370 (2008)); As in GaAs, 10.4 against 10 eV (+4%, Barry et al., IEEE Trans. Nucl. Sci. 37, 1726 (1990)); P in InP, 10.4 against 8 eV (+30%, Massarani and Bourgoin, Phys. Rev. B 34, 2470 (1986)); Ga in GaN, 23.7 against 19 eV (+25%, IEEE Trans. Nucl. Sci. (2002)). The median error is 19%, against a pass mark of 25%. Of the 13 pairs whose measured values differ by a factor of 1.5 or more, 11 are in the right order, against a mark of 80%, and the error in their log ratios is 32% of those ratios' size, against a mark of 50%. Our rule for an empty site was changed after InP's first results had been seen. That is 7 of the 14 atoms that were planned, and the rest were left out for their cost and their little use in chips. Indium in InP wasn't among them, as its two measurements disagree (3 to 4 eV, and 6.7), but our 10.4 eV is at least 55% over both, and with 6.7 the pairs' order would just miss its mark. Our damage may be among any element and has to last only a picosecond or less, whereas a measurement is put down to one element, and sees only defects that last far longer.", "crystal_in_r²SCAN": {"name": "InGaAs2 (CuAu-ordered zinc blende structure)", "axes_in_which_directions_are_indexed_Å": {"a": [4.153, 4.153, 0.0], "b": [-4.153, 4.153, 0.0], "c": [0.0, 0.0, 5.921]}, "volume_per_atom_Å³": 25.53, "masses_Da": {"In": 114.82, "Ga": 69.72, "As": 74.92}, "shortest_distance_between_the_supercell's_images_Å": 17.2, "the_struck_atom's_bonds_Å": {"Ga": [2.48, 2.48], "In": [2.62, 2.62]}, "the_struck_atom's_Bader_charge": -0.73, "mean_Bader_charges": {"In": 0.78, "Ga": 0.68, "As": -0.73}}, "direction": {"name": "about 3° off [−1 −1 −1], 2° from pointing at a bonded neighbour", "unit_vector": [0.038, -0.793, -0.609], "atoms_near_its_line": [{"element": "In", "ahead_Å": 2.62, "aside_Å": 0.1}, {"element": "As", "ahead_Å": 3.67, "aside_Å": 2.32}]}, "threshold_displacement_energy_in_r²SCAN": {"for_any_lasting_damage": {"eV": 11.4, "between_eV": [10.9, 11.9]}, "for_a_vacancy_and_an_interstitial": {"eV": 11.4, "between_eV": [10.9, 11.9]}, "about": "Each is the middle of the two kicks that it lies between. The second needs an empty site: one that is left over when as many sites as possible are each given an atom of their own, within 0.8 of their shortest bond, or 0.65 for an atom of another element that has a nearer site. The second is usually sought up to three times the first, or 153 eV. The first also counts switched bonds and swapped atoms, if they cost over 0.5 eV. Either counts damage among any of the crystal's elements, and not only the struck one."}, "kicks_tried_in_r²SCAN": [{"kick_eV": 6.91, "outcome": "no damage: the crystal healed", "farthest_move_of_the_struck_atom_Å": 0.9, "most_kinetic_energy_of_another_atom_eV": 4.3, "fs": 483, "steps": 78, "drift_in_energy_as_percent_of_the_kick": 1.6}, {"kick_eV": 8.29, "outcome": "no damage: the crystal healed", "farthest_move_of_the_struck_atom_Å": 0.97, "most_kinetic_energy_of_another_atom_eV": 5.4, "fs": 558, "steps": 95, "drift_in_energy_as_percent_of_the_kick": 2.1}, {"kick_eV": 9.95, "outcome": "no damage: the crystal healed", "farthest_move_of_the_struck_atom_Å": 1.01, "most_kinetic_energy_of_another_atom_eV": 6.7, "fs": 585, "steps": 99, "drift_in_energy_as_percent_of_the_kick": 0.9}, {"kick_eV": 10.9, "outcome": "no damage: the crystal healed", "farthest_move_of_the_struck_atom_Å": 1.11, "most_kinetic_energy_of_another_atom_eV": 7.4, "fs": 701, "steps": 113, "drift_in_energy_as_percent_of_the_kick": -1.1}, {"kick_eV": 11.9, "outcome": "damage (empty sites: 1 In; atoms between sites or sharing one: 1 In)", "farthest_move_of_the_struck_atom_Å": 1.22, "most_kinetic_energy_of_another_atom_eV": 8.2, "stored_energy_eV": 4.8, "fs": 736, "steps": 119, "drift_in_energy_as_percent_of_the_kick": -0.3}], "course_of_the_weakest_damaging_kick_in_r²SCAN": {"kick_eV": 11.9, "columns": ["fs", "the struck atom's distance from its site, Å", "its kinetic energy, eV", "the cell's potential energy, eV"], "rows": [[7.11, 0.39, 10.76, 1.11], [9.25, 0.5, 9.8, 2.04], [13.91, 0.71, 6.49, 5.08], [20.15, 0.91, 1.43, 8.32], [27.17, 0.95, 0.13, 5.48], [39.95, 0.76, 1.72, 1.66], [62.01, 0.28, 2.08, 2.56], [91.34, 0.34, 0.99, 6.03], [134.36, 0.85, 0.41, 7.75], [201.86, 1.22, 0.02, 8.94], [306.86, 0.59, 0.42, 8.08], [451.32, 1.02, 0.04, 8.09], [676.32, 0.06, 0.08, 7.24]], "highest_potential_energy": {"eV": 9.76, "as_percent_of_the_kick": 82, "fs": 239.4, "the_struck_atom's_distance_from_its_site_Å": 1.09}, "most_kinetic_energy_of_another_atom": {"element": "In", "eV": 8.22, "fs": 36.9}, "closest_approaches_Å": {"As–As": 2.82, "As–Ga": 2.17, "As–In": 1.82, "Ga–Ga": 3.35, "Ga–In": 2.69, "In–In": 2.7}, "error_of_the_PAW_files_for_two_free_atoms_that_close_as_percent_of_the_kick": {"As–Ga": 0.1, "As–In": -0.1}}, "what_it_leaves_in_r²SCAN": {"kick_eV": 11.9, "the_struck_atom_ends": "on its own site, 0.4 Å from its start", "empty_sites": [{"element": "In", "from_the_struck_atom's_site_Å": 2.62}], "atoms_out_of_place": 1, "those_atoms": [{"atom": "another In (number 0)", "moved_Å": 4.94, "nearest_site": "As", "from_that_site_Å": 2.43, "from_the_nearest_empty_site_or_its_periodic_image_Å": 4.94, "neighbours_Å": [["As", 2.58], ["As", 2.59], ["As", 2.59], ["As", 2.66], ["Ga", 3.14], ["Ga", 3.15], ["Ga", 3.16], ["In", 3.17]]}], "atoms_that_took_a_like_atom's_site": 0, "stored_energy_eV": 4.8, "stored_as_percent_of_the_kick": 40}, "energies_by_method": {"about": "Single points in VASP, without spin, on the r²SCAN structures from the kick of 11.9 eV, each less the perfect cell's energy in the same method. They show how far the methods agree on the energies behind the threshold, and aren't thresholds themselves.", "potential_energy_of_its_highest_frame": {"r²SCAN": {"eV": 9.76}, "PBEsol": {"eV": 8.55, "percent_over_r²SCAN": -12.4}, "RPBE": {"eV": 8.69, "percent_over_r²SCAN": -11.0}, "HSE06": {"eV": 9.95, "percent_over_r²SCAN": 1.9}, "with_other_settings": {"r²SCAN on four k-points": {"eV": 9.74, "percent_over_r²SCAN": -0.2}, "r²SCAN at 500 eV, with the PAW files In_d_GW, Ga_d_GW, As_GW": {"eV": 9.75, "percent_over_r²SCAN": -0.1}}, "the_methods_agree_on_its_sign": true}, "energy_stored_in_the_relaxed_damage": {"r²SCAN": {"eV": 4.8}, "PBEsol": {"eV": 4.1, "percent_over_r²SCAN": -14.6}, "RPBE": {"eV": 4.04, "percent_over_r²SCAN": -15.8}, "HSE06": {"eV": 5.01, "percent_over_r²SCAN": 4.4}, "with_other_settings": {"r²SCAN on four k-points": {"eV": 4.81, "percent_over_r²SCAN": 0.3}, "r²SCAN at 500 eV, with the PAW files In_d_GW, Ga_d_GW, As_GW": {"eV": 4.82, "percent_over_r²SCAN": 0.5}}, "the_methods_agree_on_its_sign": true}, "spin": "In r²SCAN, a start from parallel moments on the atoms around the damage finds no lower state with spin."}, "projectiles_from_r²SCAN's_threshold_for_any_damage": {"about": "The least energy with which each could hand a free atom of this element 11.4 eV, in one head-on collision. These aren't a real ion's thresholds: it loses energy on its way in and pushes on several atoms at once, but in a compound can hand on more by way of another element's atom.", "ions_eV": {"H": 218.0, "He": 59.2, "B": 25.9, "F": 17.7, "Ar": 12.6, "As": 11.4, "Xe": 12.3}, "electron_keV": 301.0}, "structures": {"about": "Lengths are in Å, positions are Cartesian, and atoms are counted from 0.", "primitive_cell": {"symbols": ["In", "Ga", "As", "As"], "cell": [[4.1531, 0.0, 0.0], [0.0, 4.1531, 0.0], [0.0, 0.0, 5.9211]], "positions": [[0.0, 0.0, 0.0], [2.0765, 2.0765, 2.9606], [0.0, 2.0765, 1.5979], [2.0765, 0.0, 4.3232]]}, "struck_atom_of_the_primitive_cell": 2, "supercell_in_primitive_vectors": [[3, 0, 2], [0, 3, 2], [-3, 0, 2]], "struck_atom_of_the_supercell": {"number": 2, "starts_at": [-8.306, 2.077, 13.44]}, "supercell_after_the_kick_of_11.9_eV": {"symbols": ["In", "Ga", "As", "As", "In", "Ga", "As", "As", "In", "Ga", "As", "As", "In", "Ga", "As", "As", "In", "Ga", "As", "As", "In", "Ga", "As", "As", "In", "Ga", "As", "As", "In", "Ga", "As", "As", "In", "Ga", "As", "As", "In", "Ga", "As", "As", "In", "Ga", "As", "As", "In", "Ga", "As", "As", "In", "Ga", "As", "As", "In", "Ga", "As", "As", "In", "Ga", "As", "As", "In", "Ga", "As", "As", "In", "Ga", "As", "As", "In", "Ga", "As", "As", "In", "Ga", "As", "As", "In", "Ga", "As", "As", "In", "Ga", "As", "As", "In", "Ga", "As", "As", "In", "Ga", "As", "As", "In", "Ga", "As", "As", "In", "Ga", "As", "As", "In", "Ga", "As", "As", "In", "Ga", "As", "As", "In", "Ga", "As", "As", "In", "Ga", "As", "As", "In", "Ga", "As", "As", "In", "Ga", "As", "As", "In", "Ga", "As", "As", "In", "Ga", "As", "As", "In", "Ga", "As", "As", "In", "Ga", "As", "As", "In", "Ga", "As", "As"], "cell": [[12.4592, 0.0, 11.8422], [0.0, 12.4592, 11.8422], [-12.4592, 0.0, 11.8422]], "positions": [[-8.31, -4.03, 8.97], [-6.36, 2.05, 14.71], [-8.31, 1.74, 13.26], [-6.24, 0.01, 16.16], [-8.3, 3.98, 11.93], [-6.24, 6.21, 14.77], [-8.31, 6.18, 13.41], [-6.21, 4.14, 16.13], [-8.31, 4.06, 17.65], [-6.1, 6.17, 20.76], [-8.3, 6.21, 19.36], [-6.21, 4.12, 22.12], [-8.3, 8.38, 17.61], [-6.07, 10.65, 20.78], [-8.3, 10.53, 19.29], [-6.1, 8.34, 22.16], [-4.12, 0.04, 5.92], [-2.08, 2.06, 8.88], [-4.17, 2.08, 7.54], [-2.12, 0.01, 10.27], [-4.31, 0.02, 11.75], [-2.12, 2.07, 14.78], [-4.2, 2.05, 13.44], [-2.1, 0.02, 16.17], [-4.18, -0.01, 17.75], [-2.07, 2.07, 20.72], [-4.15, 2.07, 19.36], [-2.03, 0.01, 22.11], [-4.19, 4.12, 11.85], [-2.1, 6.22, 14.83], [-4.15, 6.22, 13.43], [-2.07, 4.14, 16.17], [-4.16, 4.12, 17.75], [-2.05, 6.22, 20.73], [-4.1, 6.22, 19.33], [-2.05, 4.15, 22.09], [-4.16, 8.3, 11.84], [-2.05, 10.41, 14.8], [-4.13, 10.39, 13.43], [-2.06, 8.32, 16.16], [-4.13, 8.31, 17.76], [-2.05, 10.42, 20.73], [-4.1, 10.4, 19.33], [-2.08, 8.31, 22.08], [-3.99, 8.35, 23.87], [-2.1, 10.41, 26.65], [-4.2, 10.47, 25.32], [-2.09, 8.31, 28.0], [0.16, 0.03, -0.09], [2.2, 2.06, 2.87], [0.04, 2.06, 1.59], [2.08, 0.01, 4.31], [0.03, -0.01, 5.91], [2.06, 2.06, 8.88], [0.0, 2.06, 7.52], [2.07, -0.01, 10.25], [-0.03, 0.0, 11.83], [2.06, 2.1, 14.79], [-0.02, 2.08, 13.44], [2.03, 0.01, 16.14], [-0.03, 0.04, 17.76], [2.07, 1.96, 20.81], [0.02, 2.08, 19.38], [2.43, 0.02, 22.29], [0.0, 4.12, 5.91], [1.95, 6.16, 8.93], [-0.05, 6.22, 7.49], [2.06, 4.12, 10.28], [-0.04, 4.15, 11.85], [2.08, 6.24, 14.85], [0.0, 6.2, 13.48], [2.08, 4.15, 16.18], [0.0, 4.15, 17.78], [2.09, 6.19, 20.75], [0.02, 6.23, 19.37], [2.11, 4.12, 22.1], [0.04, 4.12, 23.68], [2.09, 6.22, 26.62], [0.0, 6.22, 25.27], [2.06, 4.14, 27.97], [-0.18, 8.35, 12.03], [2.22, 10.4, 14.75], [0.04, 10.48, 13.48], [2.09, 8.33, 16.16], [0.02, 8.31, 17.76], [2.09, 10.37, 20.73], [0.01, 10.38, 19.37], [2.08, 8.29, 22.09], [0.01, 8.3, 23.68], [2.07, 10.39, 26.61], [-0.02, 10.39, 25.27], [2.03, 8.31, 27.97], [-0.02, 8.31, 29.61], [1.92, 10.65, 32.62], [-0.05, 10.4, 31.18], [1.95, 8.33, 34.01], [4.15, 0.01, 5.9], [6.25, 2.06, 8.88], [4.15, 2.09, 7.54], [6.24, 0.0, 10.25], [4.15, 0.0, 11.84], [6.25, 2.1, 14.79], [4.15, 2.08, 13.44], [6.27, 0.01, 16.13], [4.15, 0.22, 17.62], [6.24, 1.97, 20.81], [4.15, 2.09, 19.41], [5.88, 0.02, 22.29], [4.16, 4.16, 11.85], [6.22, 6.24, 14.85], [4.15, 6.22, 13.47], [6.23, 4.15, 16.18], [4.15, 4.15, 17.79], [6.22, 6.19, 20.75], [4.15, 6.23, 19.37], [6.2, 4.12, 22.1], [4.15, 8.46, 12.14], [6.09, 10.4, 14.75], [4.15, 10.79, 13.26], [6.22, 8.33, 16.16], [4.15, 8.31, 17.77], [6.22, 10.38, 20.73], [4.15, 10.4, 19.36], [6.23, 8.3, 22.09], [4.15, 8.27, 23.69], [6.24, 10.39, 26.61], [4.15, 10.37, 25.27], [6.28, 8.31, 27.97], [8.34, 0.01, 11.83], [10.43, 2.08, 14.78], [8.33, 2.08, 13.44], [10.4, 0.02, 16.17], [8.35, 4.15, 11.85], [10.4, 6.22, 14.83], [8.31, 6.2, 13.48], [10.38, 4.14, 16.17], [8.31, 4.15, 17.78], [10.35, 6.21, 20.73], [8.29, 6.24, 19.37], [10.36, 4.15, 22.09], [8.29, 8.31, 17.76], [10.35, 10.42, 20.73], [8.29, 10.38, 19.36], [10.38, 8.31, 22.08]]}}, "run_times": ["r²SCAN relaxation of the crystal's own cell in VASP (4 atoms): 435 s on 16 vCPUs (Intel Xeon).", "r²SCAN relaxation in VASP (144 atoms): 983 s on 32 vCPUs (AMD EPYC).", "a leg of a r²SCAN trajectory in VASP, 17 runs (144 atoms): 719 to 4,092 s each on 32 vCPUs (AMD EPYC, Intel Xeon).", "r²SCAN relaxation after a trajectory, in VASP (144 atoms): 1,270 s on 32 vCPUs (Intel Xeon).", "single points in VASP (r²SCAN, PBEsol, RPBE), 3 runs (144 atoms): 297 to 611 s each on 32 vCPUs (AMD EPYC).", "single point in VASP (r²SCAN), 7 runs (144 atoms): 578 to 1,579 s each on 32 vCPUs (AMD EPYC, Intel Xeon).", "single points in VASP (r²SCAN, HSE06), 3 runs (144 atoms): 8,195 to 8,423 s each on 32 vCPUs (AMD EPYC, Intel Xeon).", "r²SCAN single point in VASP, with Bader's charges by critic2 (144 atoms): 457 s on 32 vCPUs (Intel Xeon)."]}